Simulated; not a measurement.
{"formula": "Ba2In6Sn", "space_group": "P-3m1", "property": "electric field gradients and quadrupole couplings", "method": {"name": "r²SCAN", "program": "dft", "known_error": "In our tests on 74 crystals, 83 quadrupole couplings of various elements lay typically 10% from the measured ones, and within 25% four times in five, though small ones can be far off."}, "notes": ["The gradients are for atoms at rest. Vzz is the tensor's principal value of largest size. A coupling is the size of eQVzz/h, for the isotope's tabulated quadrupole moment Q (Stone, IAEA, INDC(NDS)-0833, 2021).", "Spin–orbit coupling is left out, which can move the gradients at and beside In and Sn. In our tests it moved some heavy elements' by next to nothing, and Bi's in Bi₂Se₃ by over half."], "caution": "Some of these results are doubtful; see the notes after them.", "structure": {"cell": {"a": 6.853, "c": 6.687}, "sites": [["Ba", "2d", "1/3", "2/3", 0.1435], ["In", "6i", 0.1786, 0.8214, 0.661], ["Sn", "1a", 0, 0, 0]], "relaxed_in": "r²SCAN", "starting_structure": "a calculated one from the Alexandria database"}, "values": {"sites": {"Ba": {"Vzz_1e21_V_per_m2": 0.48, "asymmetry": 0.0, "isotope": "137Ba", "quadrupole_coupling_size_MHz": 2.74, "highest_NQR_line_MHz": 1.37}, "In": {"Vzz_1e21_V_per_m2": 9.0, "asymmetry": 0.68, "Vzz_axis": "at 82° to its shortest bond (to In)", "isotope": "115In", "quadrupole_coupling_size_MHz": 168, "highest_NQR_line_MHz": 26.9}, "Sn": {"Vzz_1e21_V_per_m2": -2.06, "asymmetry": 0.0}}}, "ground_state": {"method": "r²SCAN", "program": "dft", "energy_above_hull_meV_per_atom": 73, "magnetic_order": "none"}, "notes_on_the_results": {"notes": ["By Löwdin's projections, In's p orbital along the axis of Vzz holds 0.56 electrons, and the two across it 0.69 each on average. These counts move charge from anions to cations, so they compare only between sites with like neighbours, and to about 0.03 electron. In our tests an imbalance of under 0.2 electron followed the gradient poorly.", "At Ba and Sn, a coarser mesh of k-points may change the gradient by up to a quarter, or by 0.04 × 10²¹ V/m² where it is small."]}, "run_times": {"this_property": ["r²SCAN single point with electric field gradients, 2 runs (9 atoms): 16 s (1,440 k-points) and 16 s (900 k-points) on 16 vCPUs (AMD EPYC).", "r²SCAN single point (9 atoms, 486 k-points): 26 s on 4 vCPUs (AMD EPYC).", "Together these used 10 vCPU-minutes."]}}